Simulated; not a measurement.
{"material": "amorphous AlN", "defect": "Hf in place of Al", "method": "These results are calculated by density functional theory, in the hybrid HSE06 unless a key names another functional. The film is modelled by 6 periodic cells, with no surface, which were chosen from 12 for a low energy and a wide gap. First the learned potential PET-MAD-S 1.6 quenched them from the melt at about 100 K/ps, with springs to keep hot anions from pairing. r²SCAN then aged each by keeping whichever of over 100 local disturbances lowered it, and r²SCAN+rVV10 relaxed it to zero stress. Plain r²SCAN then relaxed its atoms once more. Each site is a random Al atom of a cell. The film only relaxes about the defect, and isn't melted or annealed with it, so an impurity that was there during growth may be bonded otherwise. Our plane-wave PAW DFT code relaxed each charge at fixed volume and spin, first in r²SCAN (500 eV) from distorted starts and from the neighbouring charges' structures, and then in HSE06 (450 eV) from the best of those, at the k-point (¼, ¼, ¼), with Γ too for the band edges. Spin–orbit coupling and zero-point motion are left out. Charged cells have Kumagai and Oba's correction, and vertical levels that of Gake et al., both in our own code, with the film's dielectric constants from perturbation theory in r²SCAN, at Γ in one to three of its cells.", "known_error": "In our tests, mostly on vacancies, H and main-group guests in oxides and nitrides, a site's thermodynamic level in HSE06 moved by 0.05 eV in VASP at the same structures (root mean square), by 0.2 in a cell four times as large, and by 0.2 with 60% more starts, which moved a mean of six sites by 0.1. Most hardly moved, and a few by 1 eV or more. Those starts moved HSE06's vertical levels by 0.4 eV, and formation energies in both HSE06 and r²SCAN by 0.2, apart from two sites in Si₃N₄. Where we compared them, HSE06's gaps of such cells lay from about 1.5 eV under measured ones (SiO₂ and AlN) to about 1 over (Nb₂O₅), so whether a level near an edge is in a real film's gap isn't settled.", "check_against_measurements": "We found no measured level of an identified defect in an amorphous nitride. In HSE06, eleven vertical levels in amorphous oxides were 0.9 eV from measured absorption, photoemission and detrapping energies (root mean square), which misses our bar of 0.6, though an absorption also has the attraction that these leave out. The error in a change was 1.2 eV, against 2.1 for predicting none. HSE06's thermodynamic levels in two silicate glasses failed against redox potentials in melts: under 80% of pairs were in order, and changes were worse than predicting none. A melt compensates each charge and these cells don't, and the errors follow the defect's charge, by about 1 eV for each unit.", "definitions": "A level is the Fermi level at which two relaxed charges are equal in energy, whatever barrier lies between them. A vertical level keeps the atoms of its first charge, and has no attraction between electron and hole. Each method's edges are its own highest filled and lowest empty levels of the same cell with nothing added. They can be tail states, and they and the film's own traps can lie on the miscoordinated atoms that a fast quench leaves. U is the level at which a charge gains an electron less that at which it loses one. It is given only at sites where every carrier is on or beside the defect, and the spin on the Hf changes in both steps with no bond between anions made or broken, so its mean needn't be the difference of the mean levels. A carrier counts as spread if under about half of it lies in a sphere of 15 atoms' volume. So small a cell can't hold a shallow, hydrogen-like state. A state with no unpaired electron is spin-restricted. Each method has its own state of each charge, which is the lowest that it found, except that one with a spread carrier has to be 0.7 eV lower to count, and one with a carrier trapped elsewhere 0.5 eV. Charges that weren't tried can be lower, as the film itself can trap further carriers. A bond is any contact within 0.45 Å of the covalent radii's sum that no third atom bridges at over 80°. Formation energies have the Fermi level at the method's own valence edge, and exchange atoms with hcp Hf and fcc Al. They leave out what the glass itself gained, where undoing the defect shows a gain. If the Hf held all the change, its formal valence would be the charge plus 3. An atom's spin or share is that in its Voronoi cell.", "charges_tried": ["+1", "0", "−1"], "site": "2 of 6", "place_angstrom": [8.82, 1.64, 6.78], "bonds_of_the_Al_that_was_there_in_r2scan": "N at 1.81, N at 1.83, N at 1.91, N at 1.98 Å", "the_host_cells_atoms_by_number_of_bonds_in_r2scan": {"Al": {"4": 53, "5": 1}, "N": {"3": 3, "4": 47, "5": 4}}, "structure_before_relaxing_made_from_the_r2scan_host": {"lattice_angstrom": [[10.742, 0.172, 0.075], [0.171, 10.471, 0.019], [0.075, 0.019, 10.5]], "positions_angstrom": {"Al1": [9.69, 9.72, 7.01], "Al2": [7.96, 9.55, 8.85], "Al3": [1.44, 8.72, 1.85], "Al4": [10.16, 3.33, 4.6], "Al5": [1.28, 1.57, 2.38], "Al6": [2.78, 4.2, 3.59], "Al7": [6.83, 9.28, 5.99], "Al8": [10.4, 0.65, 5.07], "Al9": [3.72, 4.51, 6.25], "Al10": [6.94, 7.58, 0.32], "Al11": [4.84, 2.05, 5.24], "Al12": [8.0, 5.12, 9.97], "Al13": [9.15, 7.67, 5.15], "Al14": [3.3, 7.26, 6.69], "Al15": [6.4, 3.87, 7.47], "Al16": [8.23, 5.8, 2.76], "Al17": [6.17, 9.57, 2.76], "Al18": [10.28, 2.61, 10.4], "Al19": [5.05, 0.64, 0.09], "Al20": [1.23, 2.84, 7.43], "Al21": [0.98, 8.17, 5.29], "Al22": [10.29, 7.04, 7.98], "Al23": [7.89, 0.33, 0.85], "Al24": [9.66, 4.16, 7.92], "Al25": [7.35, 6.65, 7.87], "Al26": [6.03, 6.6, 5.17], "Al27": [0.75, 3.98, 2.06], "Al28": [9.0, 8.18, 1.91], "Al29": [2.38, 1.64, 5.2], "Al30": [8.74, 3.0, 1.98], "Al31": [2.7, 0.1, 10.37], "Al32": [10.61, 9.78, 9.91], "Al33": [7.98, 2.14, 9.49], "Al34": [5.94, 2.25, 2.35], "Al35": [1.61, 10.34, 7.5], "Al36": [5.25, 5.43, 2.08], "Al37": [3.67, 3.27, 0.72], "Al38": [10.5, 6.81, 0.25], "Al39": [5.08, 8.67, 8.66], "Al40": [6.81, 4.18, 4.36], "Al41": [0.39, 6.34, 3.15], "Al42": [6.09, 0.75, 7.74], "Al43": [3.8, 10.45, 2.84], "Al44": [4.26, 8.19, 0.99], "Al45": [1.86, 4.78, 9.13], "Al46": [0.87, 5.23, 5.67], "Al47": [7.56, 1.15, 4.05], "Al48": [3.49, 7.35, 3.75], "Al49": [4.03, 9.53, 5.79], "Al50": [2.53, 5.95, 1.22], "Al51": [3.65, 2.29, 8.17], "Al52": [4.74, 5.85, 9.6], "Al53": [2.29, 7.85, 9.4], "N54": [0.79, 4.61, 3.87], "N55": [3.53, 5.72, 2.81], "N56": [0.39, 3.41, 9.02], "N57": [9.34, 7.14, 3.39], "N58": [7.48, 7.48, 6.11], "N59": [5.32, 9.75, 7.14], "N60": [4.55, 7.74, 5.32], "N61": [1.57, 7.81, 3.53], "N62": [0.93, 6.51, 9.1], "N63": [2.83, 3.93, 7.79], "N64": [2.39, 3.09, 2.1], "N65": [3.68, 1.76, 9.99], "N66": [10.7, 3.88, 6.39], "N67": [8.13, 2.98, 7.82], "N68": [7.93, 10.48, 7.16], "N69": [1.64, 9.71, 9.27], "N70": [3.88, 7.24, 8.48], "N71": [10.51, 8.65, 0.97], "N72": [5.34, 3.69, 1.46], "N73": [2.52, 7.71, 0.72], "N74": [2.37, 1.4, 7.1], "N75": [3.26, 4.91, 10.36], "N76": [5.11, 0.66, 1.93], "N77": [10.51, 0.79, 7.04], "N78": [9.68, 8.77, 8.57], "N79": [5.3, 2.29, 7.2], "N80": [2.29, 8.91, 6.43], "N81": [6.5, 5.85, 3.45], "N82": [7.02, 9.94, 4.32], "N83": [5.84, 4.86, 5.97], "N84": [10.11, 9.33, 5.25], "N85": [6.37, 5.2, 8.84], "N86": [0.86, 1.57, 4.19], "N87": [4.47, 8.69, 2.73], "N88": [8.46, 3.47, 0.13], "N89": [6.22, 2.47, 4.19], "N90": [2.58, 5.88, 5.79], "N91": [8.96, 5.8, 8.41], "N92": [6.87, 8.1, 9.02], "N93": [9.37, 0.86, 10.11], "N94": [3.4, 3.2, 4.99], "N95": [10.62, 6.93, 6.13], "N96": [10.56, 2.64, 1.69], "N97": [3.75, 0.51, 4.64], "N98": [8.46, 6.46, 0.81], "N99": [8.97, 1.82, 4.99], "N100": [5.36, 6.72, 0.66], "N101": [0.66, 5.66, 1.41], "N102": [6.74, 0.72, 9.64], "N103": [7.73, 1.5, 2.19], "N104": [7.48, 9.09, 1.38], "N105": [2.2, 10.48, 1.74], "N106": [8.65, 4.13, 3.47], "N107": [4.48, 9.54, 10.19], "Hf108": [8.82, 1.64, 6.78]}}, "gap_in_hse06_ev": 3.49, "gap_in_r2scan_ev": 2.74, "levels": [{"charges": "+1/0", "above_valence_edge_in_hse06_ev": 3.38, "below_conduction_edge_in_hse06_ev": 0.11, "above_valence_edge_in_r2scan_ev": 2.76}, {"charges": "0/−1", "above_valence_edge_in_hse06_ev": 2.72, "below_conduction_edge_in_hse06_ev": 0.77, "above_valence_edge_in_r2scan_ev": 2.22, "notes_on_hse06": ["Here a carrier lies mainly on the film's atoms beyond the defect's first neighbours at charge −1, in a trap that the film has anyway or that the defect made."]}, {"charges": "+1/−1", "above_valence_edge_in_hse06_ev": 3.05, "below_conduction_edge_in_hse06_ev": 0.44, "above_valence_edge_in_r2scan_ev": 2.49, "notes_on_hse06": ["Here a carrier lies mainly on the film's atoms beyond the defect's first neighbours at charge −1, in a trap that the film has anyway or that the defect made."]}], "vertical_levels": [{"from_charge": "0", "to_charge": "+1", "above_valence_edge_in_hse06_ev": 2.39, "below_conduction_edge_in_hse06_ev": 1.1}], "states_in_hse06": [{"charge": "+1", "unpaired_electrons": 0, "lowest_of_the_charges_tried_at_fermi_levels": "below 3.05 eV", "formation_energy_in_r2scan_ev": -0.46, "correction_included_in_hse06_ev": 0.49, "bonds_of_the_added_Hf": "N at 1.97, N at 1.99, N at 2.04, N at 2.19, N at 2.51 Å", "unpaired_electrons_tried_in_either_method": [0], "starts": {"HSE06": 1, "r²SCAN": 7}, "largest_force_ev_per_angstrom": 0.009, "relaxed_positions_of_atoms_that_moved_over_0.15_angstrom": {"Al8": [10.48, 0.52, 4.94], "N66": [10.58, 3.75, 6.41], "N67": [8.04, 3.17, 7.96], "N77": [10.62, 0.68, 6.95], "N99": [9.05, 1.72, 4.8], "Hf108": [9.0, 1.82, 6.76]}}, {"charge": "0", "unpaired_electrons": 1, "carriers": "on or beside the defect", "formation_energy_in_r2scan_ev": 2.29, "bonds_of_the_added_Hf": "N at 2.02, N at 2.02, N at 2.04, N at 2.22, N at 2.52 Å", "atoms_with_most_spin": [{"atom": "Hf108", "spin": 0.28}], "other_minima": [{"uncorrected_energy_over_this_in_hse06_ev": -0.47, "unpaired_electrons": 1, "carriers": "some trapped elsewhere in the film"}], "unpaired_electrons_tried_in_either_method": [1], "starts": {"HSE06": 2, "r²SCAN": 9}, "largest_force_ev_per_angstrom": 0.011, "relaxed_positions_of_atoms_that_moved_over_0.15_angstrom": {"Al8": [10.46, 0.53, 4.95], "Al24": [9.66, 4.2, 8.07], "N56": [0.47, 3.54, 9.11], "N67": [7.93, 3.18, 7.93], "N77": [10.65, 0.6, 6.9], "N99": [9.06, 1.76, 4.85], "Hf108": [9.05, 1.84, 6.86]}}, {"charge": "−1", "unpaired_electrons": 0, "carriers": "some trapped elsewhere in the film", "lowest_of_the_charges_tried_at_fermi_levels": "above 3.05 eV", "formation_energy_in_r2scan_ev": 4.51, "correction_included_in_hse06_ev": -0.02, "bonds_of_the_added_Hf": "N at 2.01, N at 2.04, N at 2.05, N at 2.15, N at 2.56, N at 2.67 Å", "shortest_new_or_shortened_unbridged_contacts_between_the_films_cations": ["Al2–Al23 at 2.52 Å"], "trapped_pairs": [{"what": "a pair of electrons", "mainly_on": [{"atom": "Al2", "share": 0.19, "from_the_added_atom_angstrom": 3.5, "bonds": "N at 1.85, N at 1.89, N at 2.00, Al at 2.52 Å"}, {"atom": "Al23", "share": 0.19, "from_the_added_atom_angstrom": 4.7, "bonds": "N at 1.90, N at 1.90, N at 2.12, Al at 2.52 Å"}, {"atom": "N93", "share": 0.12, "from_the_added_atom_angstrom": 2.6, "bonds": "Al at 1.85, Al at 1.93, Al at 1.99, Hf at 2.56 Å"}]}], "other_minima": [{"uncorrected_energy_over_this_in_hse06_ev": 0.35, "unpaired_electrons": 2}, {"uncorrected_energy_over_this_in_hse06_ev": 0.51, "unpaired_electrons": 0}, {"uncorrected_energy_over_this_in_hse06_ev": 1.2, "unpaired_electrons": 2}], "unpaired_electrons_tried_in_either_method": [0, 2], "starts": {"HSE06": 4, "r²SCAN": 18}, "largest_force_ev_per_angstrom": 0.012, "relaxed_positions_of_atoms_that_moved_over_0.15_angstrom": {"Al1": [9.71, 9.6, 6.91], "Al2": [8.14, 9.45, 8.98], "Al8": [10.43, 0.54, 4.95], "Al18": [10.32, 2.78, 10.28], "Al23": [7.73, 0.06, 0.73], "Al24": [9.68, 4.32, 7.95], "Al32": [10.46, 9.93, 9.89], "Al33": [7.96, 2.27, 9.58], "N56": [0.45, 3.65, 8.99], "N67": [8.05, 3.25, 7.94], "N77": [10.69, 0.58, 6.84], "N78": [9.81, 8.74, 8.47], "N93": [9.6, 1.28, 9.46], "N102": [6.63, 0.97, 9.69], "N103": [7.75, 1.39, 2.08], "N104": [7.32, 8.95, 1.62], "Hf108": [9.05, 1.72, 7.0]}}]}